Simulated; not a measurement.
{"formula": "Ba7IrAu3", "space_group": "Cm", "property": "Mössbauer parameters", "of": {"nucleus": "197Au"}, "method": {"name": "r²SCAN", "program": "dft", "known_error": "Those of linear gold(I) were 11 to 38% too small, and those of square-planar gold(III) up to 1.9 mm/s off, most of all where the measured one is near zero."}, "notes": ["Spin–orbit coupling is left out, which can move the gradients at and beside Ir and Au. In our tests it moved some heavy elements' by next to nothing, and Bi's in Bi₂Se₃ by over half.", "Where the asymmetry is near 1, the signs and Vzz's axis say little.", "The line was fitted to shifts from −1.47 to +2.45 mm/s, so one outside that range may be further off."], "structure": {"cell": {"a": 9.983, "b": 12.161, "c": 7.985, "beta": 114.37}, "sites": [["Ba", "2a", 0, 0, 0], ["Ba", "2a", 0.1776, 0, 0.6074], ["Ba", "2a", 0.5014, 0, 0.1453], ["Ba", "4b", 0.0863, 0.3416, 0.6613], ["Ba", "4b", 0.2615, 0.2504, 0.2293], ["Ir", "2a", 0.3277, 0, 0.3622], ["Au", "2a", 0.814, 0, 0.5196], ["Au", "4b", 0.4071, 0.2285, 0.9186]], "relaxed_in": "r²SCAN", "starting_structure": "a calculated one from the Alexandria database"}, "values": {"sites": {"Au1": {"isomer_shift_mm_per_s": null, "quadrupole_splitting_mm_per_s": 1.58, "Vzz_1e21_V_per_m2": 13.5, "asymmetry": 0.8, "Vzz_axis": "towards a neighbouring Ba"}, "Au2": {"isomer_shift_mm_per_s": null, "quadrupole_splitting_mm_per_s": -1.2, "Vzz_1e21_V_per_m2": -10.1, "asymmetry": 0.87, "Vzz_axis": "at 64° to its shortest bond (to Ba)"}}}, "ground_state": {"method": "r²SCAN", "program": "dft", "energy_above_hull_meV_per_atom": 59, "magnetic_order": "none"}, "notes_on_the_results": {"notes": ["The parameters are for atoms at rest. Velocities are for the γ ray of 77.3 keV. The splitting has the sign of eQVzz, for the ground level's tabulated quadrupole moment Q of +547 mb (Stone, IAEA, INDC(NDS)-0833, 2021). A site's number counts its element's sites in the structure's order.", "At Au1 the isomer shift comes out as +7.15 mm/s.", "At Au2 the isomer shift comes out as +7.91 mm/s.", "By Löwdin's projections in the DFT code, Au1's d orbitals hold 9.75 electrons, and dxy + dx²−y² − (dxz + dyz)/2 − dz² is +0.01, with z along the axis of Vzz; Au2's d orbitals hold 9.71 electrons, and dxy + dx²−y² − (dxz + dyz)/2 − dz² is −0.01, with z along the axis of Vzz. These counts move charge from anions to cations, so they compare only between sites with like neighbours, and to about 0.03 electron. A positive imbalance makes Vzz more positive, but uneven p orbitals, which aren't counted, often outweigh it.", "The isomer shift is against a source in Pt, from the density at the nucleus by a straight line that is fitted to the measured shifts of 12 sites. It misses those by nearly a fifth of their range, so the shift isn't given as a value."]}, "run_times": {"this_property": ["r²SCAN single point with electric field gradients (11 atoms, 490 k-points): 66 s on 16 vCPUs (Intel Xeon).", "r²SCAN single point with electric field gradients on a coarser k-mesh as a check (11 atoms, 245 k-points): 2.8 min on 4 vCPUs (Intel Xeon).", "r²SCAN single point (11 atoms, 245 k-points): 47 s on 16 vCPUs (AMD EPYC).", "Together these used 41 vCPU-minutes."]}}